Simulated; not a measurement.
{"material": "amorphous In₅₉Hf₃₀Sn₁₁ oxide", "family": "amorphous oxide semiconductors", "design": {"base": "In", "second": "Sn", "second_percent": 11, "third": "Hf", "third_percent": 30, "fourth": null, "fourth_percent": 0}, "nominal_atomic_percent": {"Hf": 11.09, "In": 21.81, "O": 63.03, "Sn": 4.07}, "method": "One cell of this glass, which learned potentials quenched from the melt and DFT then relaxed. One cell's values scatter about the glass's. Springs kept the hot anions from pairing. So fast a quench leaves more disorder than a real glass has, and the composition may really crystallise or unmix. VASP then calculated the cells in r²SCAN+rVV10 at one k-point, without spin. A cell counts as relaxed if no force is over 0.15 eV/Å. A learned potential proposes how the ions follow a strain or a field, and directions in which it slides are pinned. That can leave one cell's modulus a fifth too high. The moduli are Voigt's averages, an upper bound. Neighbours are counted within 1.32 times the cation's usual distance to its three nearest anions, and their means are over the cations. The mean bond length averages each kind of bond's median. The formation energy is from the elements' crystals and molecules, whose runs had their own cutoff and k-meshes, with no correction. The electrons' responses are plain r²SCAN's. ε∞ is from our DFT code, by perturbation theory on a 3×3×3 mesh, with the cells as VASP had relaxed them. The ions' part of κ is VASP's, with Born charges from a finite field at one k-point. The spectrum is VASP's, of independent electrons on a 3×3×3 mesh, with the empty bands raised by HSE06's shift. Tauc's line is fitted where α is 30,000 to 200,000 per cm, and no gap is given where it ends well below the cells' lowest transitions. The index is at 633 nm, from our DFT code's ε∞, with that spectrum's dispersion.", "check_against_measurements": {"summary": "Against measurements on dense films and bulk glasses of oxides and oxynitrides, this method's mean error, and its root-mean-square error in a change, were: density 1% low and 5% (45 cases); Young's modulus 18% low and 21% (29 cases); index 1% high and 3% (34 cases); dielectric constant κ 3% low and 37% (76 cases); Tauc gap 13% low and 23% (31 cases, and 1 with no value). Over amorphous materials of all sorts, they were 1% high and 2% for 50 bond lengths, and 1% high and 13% for 53 coordination numbers. No formation energy or thermal conductivity was compared. Those cases had ε∞ from VASP's finite field at one k-point, so the index and κ with our DFT code's ε∞ haven't been compared with measurements.", "properties": {"density": {"bar": "met", "least_change_taken_as_resolved": "12%"}, "Young's modulus": {"bar": "missed, with an error in a change of 21% (23% among films), against a bar of 11% and 64% for predicting no change", "least_change_taken_as_resolved": "26%"}, "refractive index": {"bar": "missed, with an error in a change of 4.1% among films, against a bar of 3.5% and 19% for predicting no change", "least_change_taken_as_resolved": "7%"}, "dielectric constant κ": {"bar": "missed, with an error in a change of 37% (45% among films), against a bar of 15% and 90% for predicting no change", "least_change_taken_as_resolved": "57%"}, "mean bond length": {"bar": "missed, with an error in a change of 2.7% among films, against a bar of 2% and 22% for predicting no change", "least_change_taken_as_resolved": "4%"}, "mean coordination number": {"bar": "missed, with an error in a change of 13% (15% among films), against a bar of 10% and 69% for predicting no change", "least_change_taken_as_resolved": "17%"}}}, "atoms_in_the_cell": {"Hf": 11, "In": 22, "O": 63, "Sn": 4}, "density_g_per_cm3": 7.563, "youngs_modulus_gpa": 135.119, "mean_coordination": 5.865, "mean_bond_length_angstrom": 2.127, "formation_energy_ev_per_atom": -2.415, "static_dielectric_constant": 16.647, "refractive_index": 2.107, "bulk_modulus_gpa": 125.599, "shear_modulus_gpa": 51.154, "electronic_dielectric_constant": 4.274, "hse06_gap_between_levels_at_gamma_ev": 3.164, "failures": [], "structure_from_the_learned_potential": {"cubic_cell_side_angstrom": 10.973, "positions_angstrom": {"Hf": [[0.877, 8.417, 10.908], [10.187, 2.33, 2.999], [9.584, 9.306, 7.821], [5.547, 8.152, 6.081], [3.212, 8.145, 3.562], [2.029, 2.426, 4.597], [1.906, 9.805, 6.114], [10.427, 5.197, 0.038], [8.855, 7.598, 5.18], [4.742, 0.053, 4.49], [4.693, 2.294, 10.412]], "In": [[3.81, 9.146, 8.569], [7.131, 4.597, 10.693], [9.67, 0.301, 0.029], [1.366, 0.407, 9.18], [3.592, 4.933, 5.592], [6.329, 8.529, 2.535], [7.623, 5.097, 2.938], [9.059, 7.852, 1.713], [8.372, 10.608, 4.254], [5.118, 5.341, 8.331], [6.843, 0.924, 1.409], [3.794, 9.839, 0.838], [9.903, 1.302, 6.674], [3.847, 6.088, 0.943], [9.115, 5.583, 8.101], [1.54, 3.509, 8.246], [1.539, 6.532, 8.503], [0.705, 5.728, 3.03], [4.088, 1.61, 7.352], [6.926, 3.015, 5.777], [0.336, 9.791, 2.912], [1.6, 2.837, 0.729]], "O": [[0.072, 10.398, 6.699], [5.365, 4.247, 6.569], [5.52, 5.213, 2.031], [5.248, 6.165, 10.397], [3.82, 9.272, 5.417], [2.692, 0.569, 5.011], [4.232, 6.869, 4.933], [5.436, 1.342, 3.061], [1.265, 2.084, 2.754], [2.998, 5.245, 7.777], [4.507, 7.967, 1.782], [6.286, 2.891, 0.878], [9.596, 8.752, 3.587], [0.039, 2.507, 5.245], [1.454, 8.75, 4.41], [2.603, 6.37, 2.653], [8.701, 4.142, 6.559], [1.428, 4.607, 4.737], [7.29, 7.967, 0.685], [7.859, 8.877, 8.91], [0.247, 1.874, 8.168], [10.841, 9.75, 9.452], [7.107, 6.993, 5.901], [0.619, 1.125, 0.056], [5.719, 3.711, 9.44], [8.983, 1.686, 1.587], [0.108, 4.097, 1.702], [2.934, 2.187, 9.362], [3.651, 3.471, 3.989], [8.36, 1.508, 5.247], [2.447, 9.759, 10.184], [2.383, 7.052, 10.495], [8.655, 9.438, 5.964], [7.286, 6.051, 8.975], [10.764, 6.858, 9.738], [6.598, 3.65, 3.864], [5.468, 1.17, 8.846], [3.6, 3.442, 0.949], [5.452, 1.418, 5.838], [5.626, 9.835, 7.344], [5.025, 7.429, 7.971], [10.322, 0.41, 3.705], [8.532, 5.406, 1.092], [8.63, 0.218, 7.995], [6.216, 9.506, 4.53], [7.672, 0.308, 10.528], [9.14, 4.304, 9.788], [2.062, 8.317, 7.527], [10.275, 9.483, 1.002], [9.367, 3.997, 3.773], [7.551, 10.22, 2.367], [4.79, 0.65, 0.544], [9.679, 7.385, 7.115], [10.316, 6.283, 4.584], [7.725, 7.112, 3.323], [10.894, 6.869, 1.359], [2.686, 2.916, 6.532], [2.847, 10.886, 7.685], [1.097, 4.289, 10.181], [0.202, 5.025, 7.41], [3.924, 10.02, 2.943], [1.857, 8.978, 1.711], [5.304, 9.343, 10.064]], "Sn": [[10.438, 4.477, 5.524], [5.058, 3.321, 2.572], [6.812, 10.675, 8.789], [6.483, 7.7, 9.847]]}}, "structure_relaxed_by_dft": {"cubic_cell_side_angstrom": 10.945, "positions_angstrom": {"Hf": [[0.877, 8.396, 10.867], [10.145, 2.332, 3.001], [9.565, 9.274, 7.808], [5.549, 8.117, 6.064], [3.21, 8.099, 3.527], [2.026, 2.418, 4.571], [1.914, 9.801, 6.071], [10.393, 5.2, 0.047], [8.836, 7.585, 5.166], [4.762, 0.042, 4.503], [4.674, 2.292, 10.407]], "In": [[3.809, 9.153, 8.513], [7.069, 4.63, 10.735], [9.642, 0.31, 0.018], [1.374, 0.409, 9.133], [3.566, 4.915, 5.584], [6.269, 8.513, 2.522], [7.615, 5.116, 2.964], [9.019, 7.849, 1.702], [8.343, 10.574, 4.236], [5.088, 5.324, 8.318], [6.82, 0.897, 1.412], [3.796, 9.786, 0.808], [9.878, 1.297, 6.646], [3.804, 6.011, 0.913], [9.067, 5.553, 8.096], [1.533, 3.512, 8.242], [1.504, 6.544, 8.44], [0.688, 5.718, 3.026], [4.108, 1.675, 7.339], [6.917, 3.001, 5.782], [0.342, 9.778, 2.89], [1.59, 2.83, 0.73]], "O": [[0.088, 10.376, 6.684], [5.3, 4.154, 6.596], [5.571, 5.188, 1.953], [5.201, 6.166, 10.351], [3.828, 9.227, 5.395], [2.717, 0.553, 4.941], [4.231, 6.831, 4.917], [5.457, 1.342, 3.085], [1.255, 2.054, 2.737], [2.971, 5.238, 7.754], [4.466, 7.885, 1.745], [6.273, 2.862, 0.888], [9.594, 8.723, 3.579], [0.036, 2.496, 5.209], [1.464, 8.73, 4.378], [2.599, 6.32, 2.652], [8.682, 4.094, 6.568], [1.428, 4.588, 4.724], [7.246, 7.954, 0.674], [7.834, 8.852, 8.871], [0.246, 1.878, 8.136], [10.828, 9.716, 9.417], [7.106, 6.939, 5.911], [0.616, 1.124, 0.034], [5.701, 3.705, 9.442], [8.944, 1.676, 1.591], [0.083, 4.076, 1.713], [2.913, 2.194, 9.365], [3.648, 3.461, 3.972], [8.346, 1.51, 5.208], [2.444, 9.728, 10.13], [2.349, 7.015, 10.453], [8.646, 9.425, 5.96], [7.253, 6.035, 8.959], [10.71, 6.859, 9.714], [6.545, 3.71, 3.911], [5.446, 1.169, 8.844], [3.586, 3.485, 0.952], [5.475, 1.394, 5.842], [5.621, 9.821, 7.305], [5.015, 7.414, 7.938], [10.299, 0.41, 3.704], [8.531, 5.457, 1.118], [8.625, 0.236, 7.994], [6.244, 9.473, 4.544], [7.642, 0.293, 10.508], [9.088, 4.292, 9.804], [2.065, 8.317, 7.482], [10.257, 9.465, 0.987], [9.325, 4.001, 3.78], [7.548, 10.161, 2.343], [4.748, 0.654, 0.578], [9.667, 7.359, 7.105], [10.295, 6.268, 4.604], [7.684, 7.132, 3.338], [10.882, 6.872, 1.361], [2.644, 2.891, 6.509], [2.861, 10.898, 7.623], [1.092, 4.29, 10.172], [0.188, 5.013, 7.403], [4.038, 9.934, 2.92], [1.885, 8.969, 1.703], [5.288, 9.335, 10.029]], "Sn": [[10.415, 4.461, 5.527], [5.072, 3.318, 2.578], [6.801, 10.661, 8.756], [6.453, 7.688, 9.812]]}}, "run_times": ["r²SCAN response to a field in our DFT code, 4 runs (100 atoms): 32 to 42 s each on one H100."]}